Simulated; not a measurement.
{"formula": "Pu2TeCl2", "space_group": "R-3m", "property": "altermagnetism and spin splitting", "method": {"name": "r²SCAN+rVV10", "program": "dft", "known_error": "Its classing of a given order agreed with a second analysis for all 137 antiferromagnets in our tests, so it is as sure as the calculated order and structure."}, "notes": ["These values belong to the calculated collinear order, which may well not be the real one, and another order would have others.", "The values leave out spin–orbit coupling.", "The remaining notes are on the crystal's structure and ground state.", "A partly filled 5f shell has several states in r²SCAN, and a calculation can end in one that is up to 0.1 eV per atom above the lowest, with another gap and another ranking of the magnetic orders. In our tests, r²SCAN's volumes for metals with moments on plutonium ran from 6% too small to 10% too large.", "The moments on plutonium are the spins alone, without the orbital moment, which opposes the spin and is usually as large or larger. The real moments on plutonium, and their order, may be quite different, and in many such metals they vanish. With five 5f electrons plutonium's real moment is about 1 μB at most, and with six it is zero, so a larger spin here doesn't mean a larger real moment.", "DFT can miss strong correlation in the 5f bands of plutonium, so the real states at the Fermi level may be quite different.", "Without a U, r²SCAN+rVV10 can turn an insulating oxide or halide with moments into a metal.", "r²SCAN+rVV10 can give a metal moments that are too large, or that the real one lacks, and can choose the wrong order."], "caution": "The crystal's structure or ground state is in some doubt; see the notes after the results.", "structure": {"cell": {"a": 4.283, "c": 28.2}, "sites": [["Pu", "6c", 0, 0, 0.4019], ["Te", "3a", 0, 0, 0], ["Cl", "6c", 0, 0, 0.2143]], "relaxed_in": "r²SCAN+rVV10", "starting_structure": "a calculated one from the Alexandria database"}, "values": {"is_altermagnet": false, "largest_spin_moment_within_a_sphere_μB": 5.24}, "ground_state": {"method": "r²SCAN+rVV10", "program": "dft", "energy_above_hull_meV_per_atom": 98, "magnetic_order": "antiferromagnetic", "kind_of_order_is_decided_in_this_method": false}, "notes_on_the_results": {"notes": ["In the calculated order, spins are parallel out to 4.28 Å, and opposed in all of the Pu–Pu pairs at 4.59 Å and in all at 5.53 Å. The real crystal's pattern can be another.", "It isn't an altermagnet, since an inversion takes one spin's atoms to the other's, which makes the two spins' bands the same at every k-point. None of the orders that were searched is one.", "The remaining notes are on the crystal's structure and ground state.", "The magnetic order is undecided, since the lowest states are too close to rank with confidence.", "Against the structure on which the magnetic orders were first compared, the lowest one's relaxation strains the crystal by up to 2.7%.", "Spin–orbit coupling takes the ground state's density of states at the Fermi level from 0.55 to 1.38 per eV per atom. So large a change may come from a sharp peak, and is then unreliable."]}}